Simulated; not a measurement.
{"formula": "BaCd2As2", "space_group": "P-3m1", "property": "surface energy and band edges", "of": {"face": "(1 0 -1 2)", "termination": "As, with Cd at 0.32 Å beneath it as cut"}, "method": {"name": "r²SCAN+rVV10 on a slab, with HSE06 for the band edges that are marked so", "program": "dft", "known_error": "In our tests on ten faces, ionisation energies were on average 0.4 eV off in HSE06 and 0.8 in r²SCAN, and up to 1.1 and 1.7 too low (MgO), and seven faces' affinities 0.3 and 0.4 eV off on average, and up to 0.9 and 1.2; the surface energy is untested."}, "notes": ["The cut breaks 8.1 Cd–As (2.74 to 2.81 Å) and 4.0 Ba–As (3.30 Å) bonds per nm², besides 4.0 Cd–Cd (3.28 Å) contacts, for the two new faces together.", "The slab is bare and stoichiometric. A learned potential (PET-OMat) chose its cut and starting positions, from which r²SCAN+rVV10 relaxed it, with its middle held. A reconstruction may have been missed."], "caution": "The crystal's structure or ground state is in some doubt; see the notes after the results.", "values": {"surface_energy_J_per_m2": 0.71, "ionisation_energy_eV": 4.26, "electron_affinity_eV": 3.52, "ionisation_energy_hse06_eV": 4.35, "electron_affinity_hse06_eV": 3.37, "gap_at_face_eV": 0.74, "tensile_surface_stress_averaged_over_directions_N_per_m": 0.1, "outer_atoms_move_out_from_slab_middle_A": {"As": -0.01}}, "structure": {"cell": {"a": 4.521, "c": 7.688}, "sites": [["Ba", "1a", 0, 0, 0], ["Cd", "2d", "1/3", "2/3", 0.3708], ["As", "2d", "1/3", "2/3", 0.7367]], "relaxed_in": "r²SCAN+rVV10", "starting_structure": "a calculated one from the Materials Project", "slab": {"atoms": 40, "thickness_A": 21.9, "surface_cell": {"a": 4.52, "b": 10.97, "gamma": 90.0}}}, "ground_state": {"method": "r²SCAN+rVV10", "program": "dft", "energy_above_hull_meV_per_atom": 0, "magnetic_order": "none"}, "notes_on_the_results": {"notes": ["Another cut of this face gives 0.74 J/m².", "The remaining notes are on the crystal's structure and ground state.", "Learned potentials relaxed some other structures of this formula and put them higher, and DFT didn't calculate them, so one may still be lower.", "At its size, the gap in r²SCAN+rVV10 is typically 20 to 40% too narrow, by our tests, and can be under half the real one."]}, "run_times": {"this_property": ["The learned potential PET-OMat, first guess at the structure, which DFT may not use (5 atoms): 7 s on 4 vCPUs (AMD EPYC).", "The learned potential PET-OMat, screening and relaxations of candidate slabs, 3 runs (at most 128 atoms): from 30 s (1 face) to 2.1 min (12 faces) on 16 vCPUs (Intel Xeon), summing to 3.3 min.", "r²SCAN+rVV10 relaxation in a fixed cell, 7 runs (cell with vacuum): from 15 s (15 atoms, 25 k-points, 2 steps) to 92 s (80 atoms, 9 k-points, 5 steps) on 16 vCPUs (Intel Xeon), summing to 6.8 min.", "r²SCAN+rVV10 relaxation in a fixed cell (10 atoms, 25 k-points, cell with vacuum, 4 steps): 14 s on 4 vCPUs (Intel Xeon).", "r²SCAN+rVV10 single point, 9 runs: from 16 s (30 atoms, 8 k-points, cell with vacuum) to 3.4 min (80 atoms, 12 k-points, cell with vacuum) on 16 vCPUs (Intel Xeon), summing to 10 min.", "r²SCAN+rVV10 single point, 7 runs: from 5 s (5 atoms, 245 k-points) to 41 s (5 atoms, 273 k-points) on 4 vCPUs (Intel Xeon), summing to 2.8 min.", "r²SCAN+rVV10 single point with band energies, 4 runs (cell with vacuum): from 18 s (15 atoms, 49 k-points, bands at 12 k-points) to 6.7 min (80 atoms, 12 k-points, bands at 12 k-points) on 16 vCPUs (Intel Xeon), summing to 8.8 min.", "r²SCAN+rVV10 single point with band energies, 2 runs (5 atoms, bands at 1 k-point): 7 s (144 k-points) and 8 s (196 k-points) on 4 vCPUs (Intel Xeon).", "HSE06 single point with band energies (5 atoms, 144 k-points, bands at 2 k-points): 22 s on 16 vCPUs (AMD EPYC).", "HSE06 single point, 4 runs (cell with vacuum): from 25 s (10 atoms, 16 k-points) to 3.5 min (60 atoms, 4 k-points) on 16 vCPUs (Intel Xeon), summing to 8.5 min.", "Together these used 10 vCPU-hours.", "These runs were for 4 cuts of its faces together."]}}